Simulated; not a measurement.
{"formula": "Ca2Cu2In", "space_group": "Cmmm", "property": "electric field gradients and quadrupole couplings", "method": {"name": "r²SCAN", "program": "dft", "known_error": "In our tests on 74 crystals, 83 quadrupole couplings of various elements lay typically 10% from the measured ones, and within 25% four times in five, though small ones can be far off."}, "notes": ["The gradients are for atoms at rest. Vzz is the tensor's principal value of largest size. A coupling is the size of eQVzz/h, for the isotope's tabulated quadrupole moment Q (Stone, IAEA, INDC(NDS)-0833, 2021).", "Spin–orbit coupling is left out, which can move the gradients at and beside In. In our tests it moved some heavy elements' by next to nothing, and Bi's in Bi₂Se₃ by over half."], "caution": "Some of these results are doubtful; see the notes after them.", "values": {"sites": {"Ca": {"Vzz_1e21_V_per_m2": -0.67, "asymmetry": 0.06, "isotope": "43Ca", "quadrupole_coupling_size_MHz": 0.658, "highest_NQR_line_MHz": 0.141}, "Cu": {"Vzz_1e21_V_per_m2": 5.25, "asymmetry": 0.48, "Vzz_axis": "along c", "isotope": "63Cu", "quadrupole_coupling_size_MHz": 27.9, "highest_NQR_line_MHz": 14.5}, "In": {"Vzz_1e21_V_per_m2": -12.9, "asymmetry": 0.18, "isotope": "115In", "quadrupole_coupling_size_MHz": 241, "highest_NQR_line_MHz": 40.0}}}, "structure": {"cell": {"a": 4.052, "b": 14.249, "c": 3.902}, "sites": [["Ca", "4i", 0, 0.1318, 0], ["Cu", "4j", 0, 0.2989, 0.5], ["In", "2c", 0.5, 0, 0.5]], "relaxed_in": "r²SCAN", "starting_structure": "a calculated one from the Alexandria database"}, "ground_state": {"method": "r²SCAN", "program": "dft", "energy_above_hull_meV_per_atom": 45, "magnetic_order": "none"}, "notes_on_the_results": {"notes": ["By Löwdin's projections, Cu's d orbitals hold 9.78 electrons, and dxy + dx²−y² − (dxz + dyz)/2 − dz² is −0.01, with z along the axis of Vzz. These counts move charge from anions to cations, so they compare only between sites with like neighbours, and to about 0.03 electron. A positive imbalance makes Vzz more positive, but uneven p orbitals, which aren't counted, often outweigh it.", "At Ca and In, a coarser mesh of k-points may change the gradient by up to a quarter, or by 0.04 × 10²¹ V/m² where it is small.", "The remaining notes are on the crystal's structure and ground state.", "Another structure of this formula, one built by analogy with a form of Ca₂Cu₂Ga, in space group Immm, lies 22 meV per atom below the crystal."]}, "run_times": {"this_property": ["r²SCAN single point with electric field gradients (5 atoms, 3,528 k-points): 13 s on 16 vCPUs (AMD EPYC).", "r²SCAN single point with electric field gradients (5 atoms, 1,728 k-points): 17 s on 4 vCPUs (AMD EPYC).", "r²SCAN single point (5 atoms, 792 k-points): 10 s on 4 vCPUs (AMD EPYC).", "Together these used 5.3 vCPU-minutes."]}}